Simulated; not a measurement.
{"formula": "Cu2MoS4", "space_group": "P-42m", "property": "self-trapping of a carrier as a small polaron", "of": {"carrier": "electron"}, "method": {"name": "r²SCAN+rVV10 supercell at one k-point, searched from several distortions in PBEsol, with the carrier's self-interaction avoided by taking its energy from an orbital of the distorted, neutral cell and its forces from a run with a twentieth of it", "program": "VASP 6.6.1, with our DFT code for the permittivities", "known_error": "In 34 cases in oxides and halides, of which only three were free holes, it agreed with measurement on whether a carrier traps itself."}, "notes": ["A starting distortion around a single atom was calculated for Mo and Cu, and for no other element.", "The remaining notes are on the crystal's structure and ground state.", "r²SCAN+rVV10 puts Cu's and Ag's filled d levels too high, so such a compound's gap is typically 0.6 to 1.1 eV too narrow, and can close."], "structure": {"cell": {"a": 5.36, "c": 5.166}, "sites": [["Cu", "2e", 0.5, 0, 0], ["Mo", "1a", 0, 0, 0], ["S", "4n", 0.2404, 0.2404, 0.2494]], "relaxed_in": "r²SCAN+rVV10", "starting_structure": "a calculated one from the Alexandria database"}, "values": {"trapping_energy_eV": 0.0}, "ground_state": {"method": "r²SCAN+rVV10", "program": "our DFT code", "energy_above_hull_meV_per_atom": 75, "magnetic_order": "none"}, "notes_on_the_results": {"notes": ["The supercell has 56 atoms, and its images lie 10.7 Å apart. In that cell, at one mean-value k-point, away from Γ, VASP relaxed two starting distortions with PBEsol, in which none bound the electron, and then the likeliest of them with r²SCAN+rVV10. In r²SCAN+rVV10, at that k-point, the undistorted cell's lowest empty orbital is 55% on Mo, 24% on S and 21% on Cu, counting only what lies within spheres about the atoms, which would miss much of it if it is s-like.", "No self-trapped electron was found. From the likeliest starting structure it spread too far to count as localised in both functionals, even when the forces that it exerts on the atoms were artificially increased. So the trapping energy is given as 0. A large polaron, wider than the cell, isn't ruled out.", "The remaining notes are on the crystal's structure and ground state.", "Another structure of this formula, one built by analogy with a form of Cu₂WS₄, in space group I-42m, lies 7 meV per atom below the crystal."]}, "run_times": {"this_property": ["Our DFT code, r²SCAN single point, 2 runs (7 atoms): 6 s (54 k-points) and 12 s (250 k-points) on 4 vCPUs (AMD EPYC).", "Our DFT code, r²SCAN single point with band energies, 2 runs (7 atoms, 54 k-points): 8 s (bands at 62 k-points) and 10 s (bands at 24 k-points) on 4 vCPUs (AMD EPYC).", "Our DFT code, r²SCAN DFPT Γ-point phonons, permittivity and Born charges with their ground state (7 atoms, 96 k-points, further k-points of its own for the field's response): 15 s on 16 vCPUs (AMD EPYC).", "pydefect, finite-size charge corrections: 2 s on 4 vCPUs (AMD EPYC)."]}}